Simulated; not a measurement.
{"formula": "Mo2CoNi", "space_group": "Pmm2", "property": "relaxed structure and formation energy", "method": {"name": "r²SCAN", "program": "dft", "known_error": "On magnetic metals in our tests, it missed measured formation enthalpies by 0.08 eV per atom and volumes by 2% on average. Its competing phases and elements may have used any of our builds. Put on one zero, their energies agreed within 0.13 meV per atom in nine of ten, but about one magnetic run in fifty ended in another state."}, "notes": ["A learned potential took the relaxation's first steps, and DFT finished it. No distortion of lower symmetry was looked for, except any that an order of spins or orbitals brings, so the crystal may be unstable against one.", "The hull is built from a list of measured and predicted phases of these elements, in the same method. Most of those were relaxed by a learned potential and then loosely by DFT, which in a few left the potential's cell as it was.", "In our tests the cohesive energies of 22 transition metals missed by 0.4 eV per atom on average, and a compound carries its elements' errors in proportion.", "The states at the Fermi level are averaged over about 0.1 eV.", "A label such as Mo1 counts that element's sites, in the structure's order.", "The formation energy is relative to bcc Mo, ferromagnetic fcc Co (lower in r²SCAN than its usual form) and ferromagnetic fcc Ni.", "Our list of phases has no other structure of this formula, so none was compared.", "r²SCAN puts the magnetic metals Cr, Fe and Co too low in energy beside many of their compounds, so one that has been made can seem unstable, most of all where that element is among its competing phases. In our tests, the formation energies of CoSb, Co₂P, Zr₂Co, HfCo₂, FeGe, FeSi and Cr₃Si lay about 0.1 to 0.2 eV per atom above measured ones, but those of Pt's alloys with Cr or Fe (CrPt₃, FePt, FePt₃ and Fe₃Pt) lay about as far below.", "r²SCAN can give a metal moments that are too large, or that the real one lacks, and can choose the wrong order."], "structure": {"cell": {"a": 2.636, "b": 4.266, "c": 4.593}, "sites": [["Mo", "1a", 0, 0, 0], ["Mo", "1b", 0, 0.5, 0.3594], ["Co", "1c", 0.5, 0, 0.5126], ["Ni", "1d", 0.5, 0.5, 0.8438]], "relaxed_in": "r²SCAN", "before_relaxation": {"source": "a calculated one from the Alexandria database", "space_group": "Pmm2", "cell": {"a": 2.653, "b": 4.266, "c": 4.636}, "sites": [["Mo", "1a", 0, 0, 0], ["Mo", "1b", 0, 0.5, 0.3568], ["Co", "1c", 0.5, 0, 0.5174], ["Ni", "1d", 0.5, 0.5, 0.8423]]}}, "values": {"formation_energy_eV_per_atom": 0.079, "energy_above_hull_meV_per_atom": 98, "cohesive_energy_eV_per_atom": 5.08, "band_gap_eV": 0.0, "states_at_fermi_level_per_eV_per_atom": 0.68, "unenhanced_sommerfeld_coefficient_mJ_per_K2_per_mol_of_atoms": 1.6, "density_g_per_cm3": 9.95, "volume_Å3_per_atom": 12.91, "magnetic_order": "antiferromagnetic", "kind_of_order_is_decided_in_this_method": true, "net_moment_μB_per_formula_unit": 0.0, "dimensions_of_bonding": 3, "is_polar": true, "nearest_neighbours_Å": {"Mo–Ni": 2.59, "Mo–Co": 2.6}, "neighbours": {"Mo1": "4 Co (2 at 2.60 and 2 at 2.70 Å), 4 Ni at 2.61 Å and 4 Mo (2 at 2.64 and 2 at 2.70 Å) [anticuboctahedron]", "Mo2": "4 Ni (2 at 2.59 and 2 at 2.71 Å), 4 Co at 2.60 Å and 4 Mo (2 at 2.64 and 2 at 2.70 Å) [anticuboctahedron]", "Co": "8 Mo (6 at 2.60 and 2 at 2.70 Å), 2 Ni at 2.62 Å and 2 Co at 2.64 Å [anticuboctahedron]", "Ni": "8 Mo (2 at 2.59, 4 at 2.61 and 2 at 2.71 Å), 2 Co at 2.62 Å and 2 Ni at 2.64 Å [anticuboctahedron]"}, "lowest_mixture_of_other_formulas": [{"formula": "Mo", "share_of_atoms": 0.444}, {"formula": "Co3Ni", "space_group": "P6_3/mmc", "share_of_atoms": 0.333, "formation_energy_eV_per_atom": -0.021, "structure_is_from": "the Materials Project"}, {"formula": "MoNi3", "space_group": "Pmmn", "share_of_atoms": 0.222, "formation_energy_eV_per_atom": -0.054, "structure_is_from": "the Materials Project"}], "energy_above_that_mixture_meV_per_atom": 98}, "run_times": {"relaxation_and_ground_state": ["The learned potential PET-OMat, first guess at the structure, which DFT may not use (4 atoms): 9 s on 4 vCPUs (AMD EPYC).", "r²SCAN single point, 14 runs: from 9 s (4 atoms, 840 k-points, light settings) to 57 s (8 atoms, 420 k-points, spin-polarised, light settings) on 4 vCPUs (AMD EPYC), summing to 5.2 min.", "r²SCAN single point, 3 runs (spin-polarised): from 17 s (16 atoms, 256 k-points, light settings) to 82 s (16 atoms, 1,024 k-points) on 16 vCPUs (AMD EPYC), summing to 2.4 min.", "r²SCAN relaxation, 2 runs (4 atoms, 672 k-points, spin-polarised, 5 steps): 33 to 43 s each on 4 vCPUs (AMD EPYC).", "r²SCAN relaxation, 7 runs: from 18 s (4 atoms, 672 k-points, spin-polarised, 6 steps) to 2.5 min (16 atoms, 1,024 k-points, spin-polarised, 4 steps) on 16 vCPUs (AMD EPYC), summing to 5.6 min.", "r²SCAN single point with band energies (8 atoms, 2,048 k-points, bands at 352 k-points, spin-polarised): 54 s on 16 vCPUs (AMD EPYC).", "Together these used 2.8 vCPU-hours."]}}